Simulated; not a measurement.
{"formula": "MgCd5P2Cl6", "space_group": "P-3m1", "property": "band gap", "method": {"name": "HSE06, without phonons or spin–orbit coupling, but for the values that name the coupling", "program": "dft", "known_error": "In our tests on 150 semiconductors to which it gave 1 to 4 eV, HSE06 missed the measured gap by 0.3 eV on average, and was up to about 1 eV too narrow in ionic ones."}, "structure": {"cell": {"a": 7.522, "c": 7.109}, "sites": [["Mg", "1a", 0, 0, 0], ["Cd", "2d", "1/3", "2/3", 0.0035], ["Cd", "3f", 0.5, 0, 0.5], ["P", "2d", "1/3", "2/3", 0.348], ["Cl", "6i", 0.1641, 0.8359, 0.8072]], "relaxed_in": "r²SCAN+rVV10", "starting_structure": "a calculated one, made by putting other elements into a structure from the Materials Project or the Crystallography Open Database and relaxing it with the learned potential PET-OMat"}, "values": {"band_gap_eV": 3.24, "gap_type": "indirect", "valence_top_at": "L", "conduction_bottom_at": "Γ", "least_direct_gap_eV": 3.37, "least_direct_gap_at": "Γ", "band_gap_with_spin_orbit_eV": 3.25}, "ground_state": {"method": "r²SCAN+rVV10", "program": "dft", "energy_above_hull_meV_per_atom": 13, "band_gap_eV": 2.67, "magnetic_order": "none"}, "notes_on_the_results": {"notes": ["The gap with spin–orbit coupling is HSE06's, plus the 0.01 eV that the coupling adds to the gap in r²SCAN on this structure."]}, "run_times": {"this_property": ["HSE06 single point with band energies (14 atoms, 36 k-points, bands at 2 k-points): 35 s on 16 vCPUs (Intel Xeon 6975P-C).", "r²SCAN single point, 2 runs (14 atoms): 9 s (36 k-points) and 19 s (150 k-points) on 4 vCPUs (Intel Xeon 6975P-C).", "r²SCAN single point with band energies, 2 runs (14 atoms, 36 k-points): 16 s (bands at 22 k-points) and 29 s (bands at 40 k-points) on 4 vCPUs (Intel Xeon).", "r²SCAN+SOC single point with band energies (14 atoms, 36 k-points, with a search for the band edges over many further k-points): 11 s on 16 vCPUs (Intel Xeon).", "Together these used 17 vCPU-minutes.", "Of these, the runs added for a study of the band edges with spin–orbit coupling (methods run: r²SCAN, r²SCAN+SOC) used 7.8 vCPU-minutes.", "A calculation may also rest on runs that weren't added for it."]}}